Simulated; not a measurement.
{"formula": "InZrS2", "space_group": "P-3m1", "property": "plasma frequency and Fermi velocity", "method": {"name": "r²SCAN", "program": "The DFT code and BoltzTraP2 26.3.1", "known_error": "In our tests on 28 metals, its plasma frequencies missed the measured ones by 13% in the median and were mostly too high, most of all in the magnets Fe and FeSn, at 1.7 and 2.6 times the measured."}, "notes": ["BoltzTraP2 interpolated the bands from 266 irreducible k-points. The sums over the Fermi surface are at 300 K, without spin–orbit coupling. The plasma frequency is Drude's, unscreened. All electrons are taken to have one mean free path λ, which isn't calculated. Correlations that make electrons heavier are left out."], "values": {"plasma_frequency_eV": 4.01, "rms_fermi_velocity_1e5_m_per_s": 5.88, "resistivity_times_mean_free_path_1e-16_ohm_m2": 18.9, "lowest_plasma_frequency_eV": 2.5, "highest_plasma_frequency_eV": 4.59, "resistivity_times_mean_free_path_along_best_axis_1e-16_ohm_m2": 14.7, "resistivity_times_mean_free_path_along_worst_axis_1e-16_ohm_m2": 44.6}, "structure": {"cell": {"a": 3.604, "c": 8.301}, "sites": [["In", "1a", 0, 0, 0], ["Zr", "1b", 0, 0, 0.5], ["S", "2d", "1/3", "2/3", 0.3162]], "relaxed_in": "r²SCAN", "starting_structure": "a calculated one from the Alexandria database"}, "ground_state": {"method": "r²SCAN", "program": "dft", "energy_above_hull_meV_per_atom": 37, "magnetic_order": "none"}, "notes_on_the_results": {"notes": ["The plasma frequency is 4.59 eV in the ab plane and 2.50 along c, with a root mean square of 4.01. On their own k-mesh, these sums have 0.42 states per eV and atom at the Fermi level.", "The resistivity times λ is 14.7 × 10⁻¹⁶ Ω m² in the ab plane and 44.6 along c, with a harmonic mean of 18.9."]}, "run_times": {"this_property": ["r²SCAN single point with band energies, 3 runs (4 atoms, 605 k-points): from 6 s (bands at 96 k-points) to 7 s (bands at 320 k-points) on 4 vCPUs (AMD EPYC), summing to 19 s.", "BoltzTraP2, band interpolation and Boltzmann transport, 2 runs (4 atoms, 2 bands): 5 s (96 irreducible k-points) and 5 s (266 irreducible k-points) on 4 vCPUs (AMD EPYC).", "Together these used 1.9 vCPU-minutes."]}}